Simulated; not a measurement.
{"property": "formation energy and charge levels of a defect in a 2D semiconductor or insulator", "host": "monolayer MoTe₂ (2H)", "formula": "MoTe2", "defect": "O on a site of Te beside a vacancy on a site of Te in the same plane of atoms", "symbol": "O_Te–v_Te", "series": ["Atoms on a site of Te, beside a vacancy on a site of Te in the same plane of atoms, in monolayer MoTe₂, with what is put in changing", "Monolayers with O on the site of an anion beside a vacancy on the site of an anion in the same plane of atoms, with the host changing"], "method": "Plane-wave PAW DFT in our DFT code, on a free-standing monolayer that repeats only in its plane, with no symmetry and no vibrations. r²SCAN+rVV10 made 118 rough relaxations in a cell of 36 sites at one k-point, from different sites, remade bonds, random moves and net spins, and from the lowest neutral shapes among 120 relaxations in the learned potential PET-MAD and in another. r²SCAN+rVV10 relaxed the lowest few at each charge in the main cell of 108 sites at Γ, and HSE06, which has no dispersion here, relaxed the lowest few of those, and each charge's shape at the next. r²SCAN+rVV10 also tried HSE06's lowest. rev-vdW-DF2 relaxed only r²SCAN+rVV10's lowest, or failing that HSE06's. Each of these three functionals has its own lattice, which is held. Forces were brought under 0.025 eV/Å. The charges from −2 to +2 were tried. The screened hybrid is a single point on HSE06's structure. It is r²SCAN with a share of exact exchange that follows the sheet's calculated screening, from 5% at short range to 100% at long range. Spin–orbit coupling is only in the values that name it, which are single points with any moment along the normal. Each listed charge's lowest state in the main cell was tested by our DFT code's search for lower electronic states. A charged cell is corrected to a lone defect by our own form of the dielectric-slab correction (after Komsa and others, Phys. Rev. X 4, 031044), with r²SCAN+rVV10's static polarisabilities and the far atoms' potentials.", "lab_check_and_known_error": "This kind missed its lab check for levels, sites and ionisation energies, and passed it for the type of doping. The levels were measured by tunnelling in Mo and W dichalcogenides on substrates, while these sheets are free, and are themselves uncertain by 0.1 to 0.35 eV. With spin–orbit shifts added, HSE06's one-electron levels missed 21 measured depths by 0.30 eV on average (14% of the gap, against a mark of 10%), mostly by being shallower, and ordered 87% of clearly different pairs rightly. Its charge transition levels missed 12 by 0.29 eV (15%), the screened hybrid's by 0.27 (14%), and both ordered only 55% rightly. HSE06 had the measured type of doping in 24 of 26 cases, and the site, shape or spin in 10 of 14, some of them measured on thicker crystals, and two hosts' ionisation energies missed by 3% on average. Before doubtful measurements were set aside those were 25 of 29, 10 of 15 and, for three hosts, 6%. No formation energy was checked against a measurement. In r²SCAN+rVV10, and mostly in Mo and W dichalcogenides, a cell about twice as large moved formation energies and levels by 0.02 eV on average (under 1% of the mean energy or gap), though a shallow carrier's can move by 0.2. In that functional VASP repeated 49 formation energies to 0.02 eV on average (0.7% of their mean size), and 99 levels to under 0.01 eV (0.3% of the gap). In 59 cases from across this kind, a search with three times the starts found an HSE06 state that was over 0.1 eV lower (4% of a typical gap) at 10 of 195 charges, by up to 0.85 eV, though at none in a Mo or W dichalcogenide.", "definitions": "A defect counts as named while its guests stay near their sites and no other atom leaves its own by most of a bond. Other defects of the same atoms, such as swaps, weren't searched in full. Charge transition levels are thermodynamic, between the lowest shapes and spins found at each charge, and include the weakly screened energy of charging a sheet in vacuum. Of the band gaps, only the screened hybrid's and G₀W₀'s have that energy too, so a level just beyond another method's edge (a negative depth) can be inside a free sheet's gap. The screened hybrid's depths can be a few tenths of an eV too large, as its gap is mostly wider than G₀W₀'s and lacks spin–orbit coupling. A substrate or a dielectric would narrow the gap, and make donors and acceptors shallower. A carrier spreads over the cell if its mean weight on the outer half of the atoms is over 60% of that on all. A charge that is only such a carrier isn't counted, and a method that doesn't hold a charge has no value for its levels. A defect that is positive at mid-gap acts as a donor, and one that is negative as an acceptor, while a neutral one may still be a deep trap. There two charges are given where a level lies within 0.1 eV, and a neutral defect's spread carrier counts as given up. The screening length is 2π times the in-plane polarisability. One-electron levels are Kohn–Sham eigenvalues above that method's valence band, aligned by the far atoms with no charge correction. They're among the ten bands on either side of the last filled one, less those that spread over the cell. Without spin or spin–orbit coupling each holds two electrons. HSE06's solid reservoirs have r²SCAN+rVV10's cells, which are scaled to its own minimum unless they hold layers, chains or molecules. In a limit that is rich in one of the host's elements, the monolayer sets the other's, and no further compound is considered. A method in which the monolayer is unstable against its elements has no such limits. Heights count from the bent sheet, and nearest atoms are in Å from the defect's middle, with z along the normal. Moments are Hirshfeld's. A small v is a vacancy.", "notes": ["O_Te–v_Te(-1) has opposed moments in HSE06, which favours them, so it may be a broken-symmetry stand-in for the true spin state. Its largest moment is 1.1 μB there, and 0.8 in r²SCAN+rVV10.", "O_Te–v_Te(-2) is counted, in r²SCAN+rVV10 and the runs that start from it, with a net spin of 2 μB.", "O_Te–v_Te(-2) has another spin within 0.05 eV in HSE06, so its spin is undecided.", "O_Te–v_Te(-2) has opposed moments in HSE06, which favours them, so it may be a broken-symmetry stand-in for the true spin state. Its largest moment is 1.6 μB there, and 0.9 in r²SCAN+rVV10.", "In HSE06 the level to the charge +2 lies well inside the valence band, and isn't listed.", "In the screened hybrid the charge +1 is stable over less than 0.15 eV, which is within the method's error."], "host_values": {"lattice_constants_Å": {"HSE06": [3.512], "r²SCAN+rVV10": [3.54], "rev-vdW-DF2": [3.538]}, "bonds_in_HSE06_Å": {"Mo–Te": [2.7]}, "band_gap_eV": {"HSE06": 1.57, "screened hybrid": 1.9, "r²SCAN+rVV10": 1.17, "rev-vdW-DF2": 1.11, "r²SCAN+rVV10 with spin–orbit coupling": 1.04, "G₀W₀ from r²SCAN, on HSE06's structure": 1.67}, "valence_band_from_the_vacuum_eV": {"HSE06": -5.22, "screened hybrid": -5.4, "r²SCAN+rVV10": -5.08, "rev-vdW-DF2": -5.08, "r²SCAN+rVV10 with spin–orbit coupling": -4.95}, "static_screening_length_in_r²SCAN+rVV10_Å": 67.6, "carriers_trapped_by_the_perfect_sheet": {"about": "In the same cells and methods, the sheet with no defect was searched for a pair of holes or of electrons that traps itself, from joined atoms and broken bonds, and in HSE06 for a single carrier, from a few distortions. A positive depth means that they are lower trapped than in the band, and a negative one that the state is metastable. No barrier to trapping was calculated, and none of this was checked against a measurement.", "states": [{"carriers": "an electron", "structure_in_HSE06": "No bond is made or broken. The largest moment is 0.78 μB, on Mo.", "transition": "(0/-1)", "below_the_conduction_band_eV": {"HSE06": -0.06, "screened hybrid": 0.02}}, {"carriers": "two electrons", "structure_in_HSE06": "No bond is made or broken. The largest moment is 0.80 μB, on Mo.", "transition": "(0/-2)", "below_the_conduction_band_eV": {"HSE06": -0.33, "screened hybrid": -0.24}}]}, "formation_energy_eV_per_formula_unit": {"HSE06": -1.0, "r²SCAN+rVV10": -0.66, "rev-vdW-DF2": -0.53}}, "formation_energy_when_neutral_eV": {"from O₂ gas and solid Te (P3_121)": {"HSE06": 1.18, "r²SCAN+rVV10": 0.67, "rev-vdW-DF2": 0.38}, "on the two limits": "They are lower bounds, since a guest's own compounds with the host's elements may form first, which can raise them by several eV.", "Mo-rich, with O from O₂ gas": {"HSE06": 0.18, "r²SCAN+rVV10": 0.01, "rev-vdW-DF2": -0.15}, "Te-rich, with O from O₂ gas": {"HSE06": 1.18, "r²SCAN+rVV10": 0.67, "rev-vdW-DF2": 0.38}}, "energy_to_part_it_into_its_two_neutral_defects_eV": {"HSE06": 0.05, "r²SCAN+rVV10": 0.08, "rev-vdW-DF2": 0.07}, "charge_with_the_Fermi_level_at_mid_gap": {"HSE06": "0", "screened hybrid": "0", "r²SCAN+rVV10": "0", "rev-vdW-DF2": "0"}, "charges_stable_within_the_gap": {"HSE06": [0, -1], "screened hybrid": [1, 0, -1]}, "charge_transition_levels": [{"transition": "(+1/0)", "from_the_vacuum_eV": {"HSE06": -5.3, "screened hybrid": -5.33, "r²SCAN+rVV10": -5.33, "r²SCAN+rVV10 with spin–orbit coupling": -5.31}, "above_the_valence_band_eV": {"HSE06": -0.09, "screened hybrid": 0.07, "r²SCAN+rVV10": -0.25, "r²SCAN+rVV10 with spin–orbit coupling": -0.36}, "below_the_conduction_band_eV": {"HSE06": 1.66, "screened hybrid": 1.83, "r²SCAN+rVV10": 1.42, "r²SCAN+rVV10 with spin–orbit coupling": 1.4}}, {"transition": "(0/-1)", "from_the_vacuum_eV": {"HSE06": -4.29, "screened hybrid": -4.16, "r²SCAN+rVV10": -4.18, "rev-vdW-DF2": -4.09, "r²SCAN+rVV10 with spin–orbit coupling": -4.16}, "above_the_valence_band_eV": {"HSE06": 0.93, "screened hybrid": 1.24, "r²SCAN+rVV10": 0.89, "rev-vdW-DF2": 0.99, "r²SCAN+rVV10 with spin–orbit coupling": 0.78}, "below_the_conduction_band_eV": {"HSE06": 0.64, "screened hybrid": 0.67, "r²SCAN+rVV10": 0.28, "rev-vdW-DF2": 0.12, "r²SCAN+rVV10 with spin–orbit coupling": 0.25}}, {"transition": "(-1/-2)", "from_the_vacuum_eV": {"HSE06": -3.3, "screened hybrid": -3.17, "r²SCAN+rVV10": -3.32, "rev-vdW-DF2": -3.27, "r²SCAN+rVV10 with spin–orbit coupling": -3.31}, "above_the_valence_band_eV": {"HSE06": 1.92, "screened hybrid": 2.23, "r²SCAN+rVV10": 1.75, "rev-vdW-DF2": 1.81, "r²SCAN+rVV10 with spin–orbit coupling": 1.64}, "below_the_conduction_band_eV": {"HSE06": -0.35, "screened hybrid": -0.33, "r²SCAN+rVV10": -0.58, "rev-vdW-DF2": -0.7, "r²SCAN+rVV10 with spin–orbit coupling": -0.6}, "notes_on_the_results": {"caution": ["In HSE06 and the screened hybrid the perfect sheet's own level for trapped electrons is deeper than this one or within 0.2 eV of it, so in this step the defect holds them little better, if at all. At the charge -2, r²SCAN+rVV10 has another shape or spin than HSE06, and rev-vdW-DF2 starts from that."]}}], "agreement_of_the_methods": "HSE06, r²SCAN+rVV10 and rev-vdW-DF2 agree on the sign of the formation energy from the elements, and span 0.80 eV, or 68% of the largest. HSE06, screened hybrid, r²SCAN+rVV10 and rev-vdW-DF2 agree on its charge at mid-gap. From the vacuum, the 3 functionals' (+1/0) levels span 0.03 eV, or 2% of HSE06's gap. From the vacuum, the 4 functionals' (0/-1) levels span 0.20 eV, or 13% of HSE06's gap. From the vacuum, the 4 functionals' (-1/-2) levels span 0.15 eV, or 10% of HSE06's gap.", "states": [{"charge": 1, "method": "HSE06", "net_spin_μB": 1, "structure": "One O lies 0.93 Å inwards from a site of Te, with 3 Mo at 2.00 and 2.04 (×2) Å. A site of Te is empty, and around it Mo–Mo is 3.42, 3.47 and 3.72 Å, against 3.51 Å in the perfect sheet. The two sites are 3.51 Å apart, in one plane of atoms. Of the host's atoms, these have drawn together: Mo–Mo from 3.51 to 3.04 Å, Mo–Mo from 3.51 to 3.11 Å and Mo–Mo from 3.51 to 3.15 Å. The sheet bends by 0.2 Å across the cell.", "largest_moments_μB": ["Mo 0.48", "Mo 0.47", "Mo 0.11", "Mo -0.09", "Mo 0.06"], "Bader_charges_e": ["O -1.12"], "one_electron_levels_in_the_gap_eV": {"HSE06": ["0.90: up, empty, 72% on Mo, 27% on Te", "1.01: up, empty, 68% on Mo, 29% on Te", "0.49: down, empty, 72% on Mo, 27% on Te", "1.25: down, empty, 72% on Mo, 26% on Te", "1.43: down, empty, 75% on Mo, 24% on Te"], "r²SCAN+rVV10 with spin–orbit coupling": ["0.01: empty", "0.51 (×2): empty", "0.69: empty", "0.85: empty"]}, "charge_correction_eV": 0.64, "nearest_atoms": ["O 0.87 -1.52 0.72", "Mo -0.63 -0.64 -0.26", "Mo 2.41 -0.58 -0.24", "Mo 0.90 -3.35 -0.19", "Mo -2.58 2.52 -0.13", "Mo 0.84 2.49 -0.19", "Te 0.88 -1.57 -2.27", "Te -2.37 -1.41 1.64", "Te 2.41 1.36 1.65", "Te 4.21 -1.49 1.64", "Te -0.78 -4.44 1.68", "Te 0.84 4.43 1.71", "Te 2.57 -4.46 1.67", "Te -4.26 1.53 1.73", "Te -2.57 4.47 1.73", "Te -0.88 1.48 -1.93", "Mo -2.59 -3.50 -0.08", "Mo 4.36 -3.54 -0.10"], "next_states_found": [{"higher_by_eV": {"HSE06": 0.13}, "net_spin_μB": 1, "structure": "One Mo lies 0.13 Å from the sheet's middle plane, with 1 O at 2.08 Å, 3 Mo at 2.53, 2.68 and 3.59 Å and 6 Te at 2.71 (×2), 2.79 (×2), 2.86 and 2.91 Å. One Te lies 1.24 Å sideways from a site of Mo, with 3 Mo at 2.53, 2.56 and 2.79 Å. From it, that site's other neighbours are 3 Te at 3.42, 3.53 and 3.73 Å. One O lies 0.93 Å inwards and 0.35 Å sideways from a site of Te, with 3 Mo at 2.04 (×2) and 2.08 Å. A site of Te is empty, and around it Mo–Mo is 2.93 Å, against 3.51 Å in the perfect sheet. A site of Te is empty, and around it Mo–Mo is 2.93 Å, against 3.51 Å in the perfect sheet. Of the host's atoms, these have drawn together: Mo–Mo from 3.51 to 2.93 Å, Mo–Mo from 3.51 to 3.09 Å, Mo–Mo from 3.51 to 3.10 Å and Mo–Mo from 3.51 to 3.16 Å."}, {"higher_by_eV": {"HSE06": 0.19}, "net_spin_μB": 3, "structure": "One Mo lies 0.12 Å from the sheet's middle plane, with 1 O at 2.11 Å, 3 Mo at 2.55, 2.71 and 3.59 Å and 6 Te at 2.70, 2.72, 2.76, 2.89, 2.92 and 2.94 Å. One Te lies in the sheet's middle plane, with 3 Mo at 2.59, 2.61 and 2.92 Å. One O lies 0.93 Å inwards and 0.29 Å sideways from a site of Te, with 3 Mo at 2.02, 2.05 and 2.11 Å. A site of Mo is empty, and around it Te–Te is 3.58 and 3.91 Å, against 3.51 and 3.57 Å in the perfect sheet. A site of Te is empty, and around it Mo–Mo is 4.06 Å, against 3.51 Å in the perfect sheet. A site of Te is empty, and around it Mo–Mo is 4.06 Å, against 3.51 Å in the perfect sheet. Of the host's atoms, these have drawn together: Mo–Mo from 3.51 to 3.11 Å. Its moments are opposed (a broken-symmetry state), so this isn't a true gap between multiplets."}]}, {"charge": 0, "method": "HSE06", "net_spin_μB": 0, "structure": "One O lies 0.95 Å inwards and 0.08 Å sideways from a site of Te, with 3 Mo at 2.02 (×2) and 2.06 Å. A site of Te is empty, and around it Mo–Mo is 3.19, 3.27 and 3.49 Å, against 3.51 Å in the perfect sheet. The two sites are 3.51 Å apart, in one plane of atoms. Of the host's atoms, these have drawn together: Mo–Mo from 3.51 to 3.07 Å and Mo–Mo from 3.51 to 3.14 Å. The sheet bends by 0.2 Å across the cell.", "Bader_charges_e": ["O -1.13"], "one_electron_levels_in_the_gap_eV": {"HSE06": ["1.27: empty, 70% on Mo, 27% on Te", "1.41: empty, 75% on Mo, 24% on Te"], "r²SCAN+rVV10 with spin–orbit coupling": ["0.74 (×2): empty", "0.90 (×2): empty"]}, "nearest_atoms": ["O 0.86 -1.49 0.67", "Mo -0.64 -0.56 -0.33", "Mo 2.43 -0.62 -0.27", "Mo 0.89 -3.35 -0.21", "Mo -2.45 2.41 -0.18", "Mo 0.74 2.39 -0.22", "Te 0.88 -1.58 -2.30", "Te 2.36 1.32 1.62", "Te -2.34 -1.38 1.61", "Te 4.21 -1.51 1.63", "Te 0.83 4.35 1.66", "Te -0.77 -4.44 1.68", "Te -4.19 1.49 1.69", "Te -2.53 4.39 1.69", "Te 2.57 -4.47 1.66", "Te -0.87 1.44 -2.10", "Mo -2.55 -3.52 -0.09", "Mo 4.38 -3.56 -0.10"], "next_states_found": [{"higher_by_eV": {"HSE06": 0.3}, "net_spin_μB": 2, "structure": "One O lies 0.95 Å inwards and 0.05 Å sideways from a site of Te, with 3 Mo at 2.03 Å. A site of Te is empty, and around it Mo–Mo is 3.47, 3.66 and 3.81 Å, against 3.51 Å in the perfect sheet. The two sites are 3.51 Å apart, in one plane of atoms. Of the host's atoms, these have drawn together: Mo–Mo from 3.51 to 3.09 Å, Mo–Mo from 3.51 to 3.11 Å and Mo–Mo from 3.51 to 3.14 Å. The sheet bends by 0.2 Å across the cell."}]}, {"charge": -1, "method": "HSE06", "net_spin_μB": 1, "structure": "One O lies 0.96 Å inwards from a site of Te, with 3 Mo at 2.02 (×2) and 2.04 Å. A site of Te is empty, and around it Mo–Mo is 3.36, 3.54 and 3.70 Å, against 3.51 Å in the perfect sheet. The two sites are 3.51 Å apart, in one plane of atoms. Of the host's atoms, these have drawn together: Mo–Mo from 3.51 to 3.11 Å and Mo–Mo from 3.51 to 3.13 Å (×2). The sheet bends by 0.2 Å across the cell.", "largest_moments_μB": ["Mo 1.05", "Mo 1.02", "Mo -1.00", "Mo -0.24", "Mo -0.09", "Mo 0.06"], "Bader_charges_e": ["O -1.13"], "one_electron_levels_in_the_gap_eV": {"HSE06": ["0.23: up, filled, 66% on Mo, 33% on Te", "0.10: down, filled, 71% on Mo, 29% on Te"], "r²SCAN+rVV10 with spin–orbit coupling": ["0.35: filled"]}, "charge_correction_eV": 0.65, "nearest_atoms": ["O 0.87 -1.53 0.66", "Mo 2.44 -0.63 -0.24", "Mo 0.91 -3.36 -0.24", "Mo -0.67 -0.65 -0.35", "Mo -2.56 2.53 -0.18", "Mo 0.81 2.56 -0.24", "Te 0.93 -1.58 -2.33", "Te 2.37 1.37 1.61", "Te -2.36 -1.38 1.64", "Te 4.22 -1.49 1.64", "Te -0.77 -4.41 1.65", "Te -4.22 1.53 1.70", "Te 0.81 4.45 1.69", "Te 2.56 -4.45 1.65", "Te -2.55 4.48 1.70", "Te -0.87 1.49 -2.00", "Mo -2.58 -3.48 -0.10", "Mo 4.38 -3.54 -0.11"]}, {"charge": -2, "method": "HSE06", "net_spin_μB": 0, "structure": "One O lies 0.91 Å inwards and 0.15 Å sideways from a site of Te, with 3 Mo at 2.03 Å. A site of Te is empty, and around it Mo–Mo is 3.47, 3.68 and 4.03 Å, against 3.51 Å in the perfect sheet. The two sites are 3.51 Å apart, in one plane of atoms. Of the host's atoms, these have drawn together: Mo–Mo from 3.51 to 3.00 Å, Mo–Mo from 3.51 to 3.04 Å and Mo–Mo from 3.51 to 3.14 Å. The sheet bends by 0.2 Å across the cell.", "largest_moments_μB": ["Mo 1.55", "Mo -1.40", "Mo -1.09", "Mo 0.71", "Mo 0.28", "Mo -0.13", "Mo 0.12"], "Bader_charges_e": ["O -1.13"], "one_electron_levels_in_the_gap_eV": {"HSE06": ["0.11: up, filled, 72% on Mo, 27% on Te", "0.25: up, filled, 63% on Mo, 34% on Te", "0.55: up, filled, 72% on Mo, 27% on Te", "0.17: down, filled, 68% on Mo, 31% on Te", "0.45: down, filled, 66% on Mo, 34% on Te"], "r²SCAN+rVV10 with spin–orbit coupling": ["0.39: filled", "0.51: filled", "0.66: filled"]}, "charge_correction_eV": 2.6, "nearest_atoms": ["O 0.94 -1.55 0.70", "Mo 2.45 -0.62 -0.26", "Mo -0.55 -0.68 -0.36", "Mo 0.91 -3.35 -0.25", "Mo 0.86 2.49 -0.25", "Mo -2.82 2.64 -0.20", "Te 0.96 -1.58 -2.37", "Te -2.44 -1.25 1.56", "Te 2.37 1.33 1.63", "Te -0.82 -4.35 1.64", "Te 0.75 4.42 1.66", "Te 4.20 -1.49 1.63", "Te 2.53 -4.43 1.65", "Te -4.38 1.55 1.74", "Te -2.69 4.54 1.71", "Te -1.00 1.53 -1.89", "Mo 4.34 -3.54 -0.12", "Mo -2.64 -3.43 -0.10"], "next_states_found": [{"higher_by_eV": {"HSE06": 0.0}, "net_spin_μB": 2, "structure": "One O lies 0.95 Å inwards from a site of Te, with 3 Mo at 2.01, 2.03 and 2.05 Å. A site of Te is empty, and around it Mo–Mo is 3.37, 3.43 and 3.66 Å, against 3.51 Å in the perfect sheet. The two sites are 3.51 Å apart, in one plane of atoms. Of the host's atoms, these have drawn together: Mo–Mo from 3.51 to 3.09 Å, Mo–Mo from 3.51 to 3.12 Å and Mo–Mo from 3.51 to 3.15 Å. The sheet bends by 0.2 Å across the cell. Its moments are opposed (a broken-symmetry state), so this isn't a true gap between multiplets."}, {"higher_by_eV": {"HSE06": 0.08}, "net_spin_μB": 2, "structure": "One Mo lies 0.10 Å along the normal and 1.21 Å sideways from a site of Mo, with 1 O at 2.03 Å, 3 Mo at 2.64, 2.83 and 3.54 Å and 6 Te at 2.71 (×2), 2.76 (×2), 3.00 and 3.26 Å. One Te lies 0.11 Å from the sheet's middle plane, in a hollow, with 3 Mo at 2.60 (×2) and 2.77 Å. One O lies 0.90 Å inwards and 0.33 Å sideways from a site of Te, with 3 Mo at 2.03 (×2) and 2.07 Å. A site of Te is empty, and around it Mo–Mo is 4.07 Å, against 3.51 Å in the perfect sheet. A site of Te is empty, and around it Mo–Mo is 4.07 Å, against 3.51 Å in the perfect sheet. Of the host's atoms, these have drawn together: Mo–Mo from 3.51 to 3.13 Å. Its moments are opposed (a broken-symmetry state), so this isn't a true gap between multiplets."}]}], "lowest_neutral_shapes_of_the_search": [{"method": "r²SCAN+rVV10, roughly, in the small cell", "above_the_lowest_eV": 0.0, "net_spin_μB": 0, "structure": "One O lies 0.91 Å inwards and 0.05 Å sideways from a site of Te, with 3 Mo at 2.04 (×2) and 2.07 Å. A site of Te is empty, and around it Mo–Mo is 3.27, 3.37 and 3.59 Å, against 3.54 Å in the perfect sheet. The two sites are 3.54 Å apart, in one plane of atoms. Of the host's atoms, these have drawn together: Mo–Mo from 3.54 to 3.11 Å, Mo–Mo from 3.54 to 3.17 Å and Mo–Mo from 3.54 to 3.19 Å."}, {"method": "r²SCAN+rVV10, roughly, in the small cell", "above_the_lowest_eV": 0.27, "net_spin_μB": 2, "structure": "One Mo lies 0.09 Å from the sheet's middle plane, with 1 O at 2.11 Å, 3 Mo at 2.55, 2.72 and 3.57 Å and 6 Te at 2.70, 2.72, 2.77, 2.92, 2.94 and 2.97 Å. One Te lies in the sheet's middle plane, with 3 Mo at 2.60 (×2) and 2.94 Å. One O lies 0.89 Å inwards and 0.32 Å sideways from a site of Te, with 3 Mo at 2.02, 2.07 and 2.11 Å. A site of Mo is empty, and around it Te–Te is 3.61 and 3.86 Å, against 3.54 and 3.59 Å in the perfect sheet. A site of Te is empty, and around it Mo–Mo is 3.91 Å, against 3.54 Å in the perfect sheet. A site of Te is empty, and around it Mo–Mo is 3.91 Å, against 3.54 Å in the perfect sheet. Of the host's atoms, these have drawn together: Mo–Mo from 3.54 to 3.12 Å and Mo–Mo from 3.54 to 3.16 Å."}, {"method": "r²SCAN+rVV10, roughly, in the small cell", "above_the_lowest_eV": 0.52, "net_spin_μB": 4, "structure": "One O lies 0.88 Å inwards and 0.09 Å sideways from a site of Te, with 3 Mo at 2.02 and 2.05 (×2) Å. A site of Te is empty, and around it Mo–Mo is 3.77, 3.79 and 4.14 Å, against 3.54 Å in the perfect sheet. The two sites are 3.54 Å apart, in one plane of atoms. Of the host's atoms, these have drawn together: Mo–Mo from 3.54 to 3.04 Å, Mo–Mo from 3.54 to 3.10 Å and Mo–Mo from 3.54 to 3.18 Å."}, {"method": "r²SCAN+rVV10, roughly, in the small cell", "above_the_lowest_eV": 0.85, "net_spin_μB": 0, "structure": "One Te lies 1.44 Å inwards and 0.13 Å sideways from a site of Te, with 3 Mo at 2.55 (×2) and 2.60 Å. One O lies 0.82 Å inwards and 0.17 Å sideways from a site of Te, with 3 Mo at 1.97, 2.05 and 2.11 Å. A site of Te is empty, and around it Mo–Mo is 4.18, 4.38 and 4.62 Å, against 3.54 Å in the perfect sheet. Of the host's atoms, these have drawn together: Mo–Mo from 3.54 to 2.96 Å, Mo–Mo from 3.54 to 3.11 Å, Mo–Mo from 3.54 to 3.14 Å and Mo–Mo from 3.54 to 3.15 Å."}], "run_times": ["r²SCAN+rVV10 single point in our DFT code (36 atoms): 14 s on 4 vCPUs (AMD EPYC).", "r²SCAN+rVV10 rough relaxations of the search, up to eight in turn, in our DFT code, 24 runs (35 atoms): 51 to 1,943 s each on 4 vCPUs (AMD EPYC, Intel Xeon).", "relaxations with a learned potential, and not DFT (35 atoms): 6 s on one shared H100.", "relaxations with the learned potential PET-MAD, and not DFT (35 atoms): 50 s on 16 vCPUs (Intel Xeon).", "r²SCAN+rVV10 single point in our DFT code, 7 runs (107 to 108 atoms): 46 to 458 s each on 16 vCPUs (AMD EPYC, Intel Xeon).", "r²SCAN+rVV10 relaxation in our DFT code, 19 runs (107 atoms): 204 to 893 s each on 16 vCPUs (AMD EPYC, AMD EPYC 9755, Intel Xeon, Intel Xeon 6975P-C).", "HSE06 single point in our DFT code (108 atoms): 408 s on 16 vCPUs (AMD EPYC).", "HSE06 relaxation in our DFT code, 12 runs (107 atoms): 409 to 6,576 s each on 16 vCPUs (AMD EPYC, Intel Xeon).", "HSE06 relaxation in our DFT code, 9 runs (107 atoms): 18 to 58 s each on one H100.", "HSE06 search for a lower electronic state in our DFT code, 6 runs (107 atoms): 82 to 176 s each on one H100.", "r²SCAN+rVV10 search for a lower electronic state in our DFT code, in which at least one calculation stopped for want of memory, 2 runs (107 atoms): 648 to 747 s each on 16 vCPUs (Intel Xeon).", "r²SCAN+rVV10 search for a lower electronic state in our DFT code, 2 runs (107 atoms): 31 to 32 s each on one H100.", "screened hybrid single point in our DFT code (108 atoms): 43 s on one H200.", "screened hybrid single point with a search for a lower electronic state in our DFT code, 5 runs (107 atoms): 63 to 201 s each on one H100.", "rev-vdW-DF2 single point in our DFT code (108 atoms): 52 s on 16 vCPUs (AMD EPYC).", "rev-vdW-DF2 relaxation with a search for a lower electronic state in our DFT code, 5 runs (107 atoms): 114 to 2,234 s each on 16 vCPUs (AMD EPYC, Intel Xeon).", "r²SCAN+rVV10 spin–orbit single point in our DFT code (108 atoms): 17 s on one H100.", "r²SCAN+rVV10 spin–orbit single point with a search for a lower electronic state in our DFT code, 5 runs (107 atoms): 27 to 110 s each on one H100.", "r²SCAN+rVV10 search for a lower electronic state in our DFT code, 3 runs (107 atoms): 541 to 547 s each on 16 vCPUs (AMD EPYC)."]}